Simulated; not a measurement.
{"formula": "CuSeO4·H2O", "space_group": "P-1", "property": "dielectric response", "method": {"name": "r²SCAN finite displacements for the vibrations and the Born charges, by forces and Berry phases, and HSE06 perturbation theory for the electronic permittivity, at 0 K, in its magnetic order", "program": "dft", "known_error": "In our tests of this method on magnetic insulators in which HSE06 gave a value, most of them with a U, the electronic permittivity was typically 5% from the measured one (12 crystals, whose mean errors reached 10%), and the static one typically 7% (15, many measured at room temperature, whose mean errors reached 21%), but no tested crystal was molecular or hydrogen-bonded."}, "notes": ["Perturbation theory here doesn't take r²SCAN with spin, so the electronic permittivity is HSE06's, on the same structure.", "Harmonic stretches of bonds to H lie several per cent above the real ones.", "Any group that turns in the real crystal, and would add to the static permittivity, is held here in one orientation.", "The indices and the reflectance, at normal incidence, hold well below the gap and above the vibrations, and the polarisability is by Clausius and Mossotti's relation. A single permittivity is a mean over directions, and the single index and the reflectance follow from the mean electronic permittivity. The principal indices are listed lowest first, and the birefringence is their spread.", "Tensors have x along a and y in the plane of a and b, and a Born tensor is that of the atom at its site's listed position, with a row for each direction of the field. An element's sites are numbered in the structure's order.", "The listed frequencies are harmonic, at Γ and transverse, with each degenerate set given once. Stability away from Γ wasn't calculated.", "The remaining notes are on the crystal's structure and ground state.", "r²SCAN can choose the wrong magnetic order, or give one to a crystal that really has none."], "caution": "Some of these results are doubtful; see the notes after them.", "values": {"static_permittivity": 6.3, "electronic_permittivity": 2.97, "ionic_permittivity": 3.33, "refractive_index": 1.72, "principal_refractive_indices": [1.644, 1.729, 1.794], "birefringence": 0.15, "reflectance_below_the_gap": 0.071, "electronic_polarisability_Å3_per_formula_unit": 9.14, "static_permittivity_tensor": [[6.19, 0.83, -0.1], [0.83, 7.1, -0.22], [-0.1, -0.22, 5.6]], "electronic_permittivity_tensor": [[3.04, 0.1, -0.03], [0.1, 3.0, -0.22], [-0.03, -0.22, 2.87]], "born_charges_e": [{"site": "Cu1", "mean": 2.12, "tensor": [[2.7, -0.14, 0.42], [0.06, 1.78, -0.17], [-0.14, -0.56, 1.87]]}, {"site": "Cu2", "mean": 2.14, "tensor": [[1.83, -0.02, 0.14], [0.37, 2.32, -0.42], [-0.11, -0.26, 2.29]]}, {"site": "H1", "mean": 0.72, "tensor": [[1.05, 0.46, -0.19], [0.57, 0.79, -0.13], [0.11, 0.08, 0.31]]}, {"site": "H2", "mean": 0.6, "tensor": [[0.39, 0.13, -0.08], [0.11, 0.93, -0.15], [-0.08, -0.21, 0.47]]}, {"site": "Se", "mean": 3.7, "tensor": [[3.69, 0.48, -0.65], [-0.32, 3.7, -0.55], [0.54, -0.35, 3.72]]}, {"site": "O1", "mean": -1.15, "tensor": [[-1.17, -0.25, -0.04], [-0.4, -1.19, -0.01], [-0.3, -0.09, -1.1]]}, {"site": "O2", "mean": -1.52, "tensor": [[-2.06, 0.04, -0.5], [0.17, -1.26, 0.32], [-0.59, 0.3, -1.25]]}, {"site": "O3", "mean": -1.43, "tensor": [[-1.24, -0.32, 0.11], [-0.18, -1.78, -0.39], [-0.04, -0.45, -1.27]]}, {"site": "O4", "mean": -1.51, "tensor": [[-1.9, -0.35, 0.94], [-0.29, -1.06, 0.33], [0.56, 0.29, -1.57]]}, {"site": "O5", "mean": -1.53, "tensor": [[-1.03, -0.12, 0.12], [0.11, -2.19, 0.88], [-0.07, 0.84, -1.38]]}], "infrared_active_frequencies_cm-1": [94, 102, 138, 145, 160, 189, 218, 232, 244, 277, 294, 335, 358, 418, 464, 470, 491, 573, 780, 806, 832, 846, 883, 918, 1582, 3255, 3520], "permittivity_that_each_adds": [0.03, 0.17, 0.33, 0.12, 0.11, 0.14, 0.11, 0.36, 0.29, 0.07, 0.09, 0.1, 0.16, 0.13, 0.11, 0.13, 0.14, 0.06, 0.21, 0.15, 0.15, 0.07, 0.03, 0.0, 0.01, 0.03, 0.01], "other_optical_frequencies_cm-1": [63, 108, 121, 155, 189, 222, 234, 261, 313, 341, 382, 429, 452, 459, 582, 787, 819, 838, 845, 893, 971, 1574, 3248, 3524], "highest_polar_longitudinal_frequency_cm-1": 3546}, "measured": ["Measured: refractive index 1.708 (at 589 nm, least principal value)."], "structure": {"cell": {"a": 5.1, "b": 5.562, "c": 7.463, "alpha": 103.17, "beta": 106.22, "gamma": 98.03}, "sites": [["Cu", "1a", 0, 0, 0], ["Cu", "1h", 0.5, 0.5, 0.5], ["H", "2i", -0.0277, 0.3287, 0.3346], ["H", "2i", 0.0906, 0.522, 0.2331], ["Se", "2i", 0.4312, 0.1269, 0.7695], ["O", "2i", 0.1302, 0.3836, 0.2899], ["O", "2i", 0.2197, 0.8082, 0.1532], ["O", "2i", 0.3043, 0.8395, 0.6255], ["O", "2i", 0.3251, 0.1794, 0.9623], ["O", "2i", 0.3316, 0.3372, 0.6557]], "relaxed_in": "r²SCAN", "starting_structure": "a measured one from the Crystallography Open Database"}, "ground_state": {"method": "r²SCAN", "program": "dft", "energy_above_hull_meV_per_atom": 0, "magnetic_order": "antiferromagnetic"}, "notes_on_the_results": {"notes": ["Of the 3.33 that the ions add to the mean permittivity, 0.36 comes from the vibration at 232 cm⁻¹ (kinetic energy 67% O and 19% H), 0.33 from that at 138 cm⁻¹ (54% Cu and 36% O) and 0.29 from that at 244 cm⁻¹ (47% Cu and 47% O). The lowest vibration that adds 0.1 or more is at 102 cm⁻¹ (53% Cu and 39% O), and adds 0.17. The polar vibrations' mean frequency, weighted by what each adds and taken over inverse squares, is 217 cm⁻¹.", "The lowest optical vibration's kinetic energy is 65% O and 33% Se, and the highest one's 94% H.", "Where the gap without exact exchange is narrow or closed, as it is here, HSE06's electronic permittivity can be far off.", "The structure's symmetry forbids piezoelectricity.", "For comparison, the crystal was relaxed again and calculated wholly in PBEsol, with a U of 7 eV on Cu. Its volume there is 0.8% larger. Its gap on the k-mesh is then 2.16 eV. That gives a mean electronic permittivity of 3.49 and a static one of 7.03, with the lowest vibration at 53 cm⁻¹. That relaxation, and any run in PBEsol with phonons or Berry phases, count in this record's times, but not in its values.", "The remaining notes are on the crystal's structure and ground state.", "Without a U, the gap in r²SCAN of a compound with moments on an open d shell can be several times too narrow."]}, "run_times": {"this_property": ["r²SCAN finite-difference Γ-point phonons with their ground state (36 atoms, 60 k-points, spin-polarised): 28 min on 16 vCPUs (AMD EPYC).", "r²SCAN single point with Berry-phase polarisation, 55 runs (36 atoms, 72 k-points, spin-polarised): 24 to 65 s each on 16 vCPUs, summing to 46 min.", "HSE06 single point (36 atoms, 18 k-points, spin-polarised): 46 s on 16 vCPUs (AMD EPYC).", "HSE06 DFPT permittivity and Born charges with their ground state (36 atoms, 18 k-points, further k-points of its own for the field's response, spin-polarised): 7.7 min on 32 vCPUs (AMD EPYC).", "PBEsol+U single point, 3 runs (36 atoms, spin-polarised): from 9 s (24 k-points) to 45 s (120 k-points) on 16 vCPUs (AMD EPYC), summing to 64 s.", "PBEsol+U search for the lowest filling of the orbitals (36 atoms, 8 k-points, spin-polarised, light settings): 26 s on 4 vCPUs (AMD EPYC).", "PBEsol+U relaxation (36 atoms, 24 k-points, spin-polarised, 13 steps): 30 s on 16 vCPUs (AMD EPYC).", "PBEsol+U single point with band energies, 2 runs (36 atoms, 120 k-points, spin-polarised): 51 s (bands at 52 k-points) and 68 s (bands at 114 k-points) on 16 vCPUs (AMD EPYC).", "PBEsol+U DFPT Γ-point phonons, permittivity and Born charges with their ground state (36 atoms, 60 k-points, further k-points of its own for the field's response, spin-polarised): 20 min on 16 vCPUs (AMD EPYC).", "Together these used 30 vCPU-hours."]}}